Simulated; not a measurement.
{"formula": "TiSnSe2", "space_group": "P6_3/mmc", "property": "electric field gradients and quadrupole couplings", "method": {"name": "r²SCAN", "program": "dft", "known_error": "In our tests on 74 crystals, none a known magnet or with a U, 83 quadrupole couplings lay typically 10% from the measured ones, but small ones can be far off, and in four salts with nearly degenerate d orbitals Fe's Mössbauer splittings were mostly 1.6 to 3 times too large."}, "notes": ["The gradients are for atoms at rest. Vzz is the tensor's principal value of largest size. A coupling is the size of eQVzz/h, for the isotope's tabulated quadrupole moment Q (Stone, IAEA, INDC(NDS)-0833, 2021).", "Spin–orbit coupling is left out, which can move the gradients at and beside Sn. In our tests it moved some heavy elements' by next to nothing, and Bi's in Bi₂Se₃ by over half.", "The gradients are those of the magnetic state, whose order, uneven filling of the orbitals or slight distortion can give a site a gradient or an asymmetry that the structure's symmetry forbids. Where it makes a site's atoms differ, the largest is given. An NQR line leaves out the hyperfine field of that order, which would split it.", "The remaining notes are on the crystal's structure and ground state.", "Without a U, r²SCAN can turn an insulating sulfide or selenide with moments into a metal, as r²SCAN did GaV₄S₈ in our tests, though most such metals had no gap in HSE06 either.", "r²SCAN can give a metal moments that are too large, or that the real one lacks, and can choose the wrong order."], "caution": "Some of these results are doubtful; see the notes after them.", "structure": {"cell": {"a": 3.501, "c": 18.027}, "sites": [["Ti", "2c", "1/3", "2/3", 0.25], ["Sn", "2a", 0, 0, 0], ["Se", "4e", 0, 0, 0.1623]], "relaxed_in": "r²SCAN", "starting_structure": "a calculated one from the Alexandria database"}, "values": {"sites": {"Ti": {"Vzz_1e21_V_per_m2": -3.48, "asymmetry": 0.0, "Vzz_axis": "along c", "isotope": "49Ti", "quadrupole_coupling_size_MHz": 20.8, "highest_NQR_line_MHz": 4.45}, "Sn": {"Vzz_1e21_V_per_m2": 11.5, "asymmetry": 0.0}, "Se": {"Vzz_1e21_V_per_m2": 5.93, "asymmetry": 0.0}}}, "ground_state": {"method": "r²SCAN", "program": "dft", "energy_above_hull_meV_per_atom": 85, "magnetic_order": "ferromagnetic", "kind_of_order_is_decided_in_this_method": false}, "notes_on_the_results": {"notes": ["At Sn and Se, a coarser mesh of k-points may change the gradient by up to a quarter, or by 0.04 × 10²¹ V/m² where it is small.", "The remaining notes are on the crystal's structure and ground state.", "The magnetic order is undecided, since the lowest states are too close to rank with confidence."]}, "run_times": {"this_property": ["r²SCAN single point with electric field gradients, 2 runs (8 atoms, spin-polarised): 33 s (1,296 k-points) and 50 s (2,645 k-points) on 16 vCPUs (Intel Xeon)."]}}